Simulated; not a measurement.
{"formula": "RhV3O9", "space_group": "C2/c", "property": "Seebeck coefficient against doping and temperature", "of": {"carriers": "holes"}, "method": {"name": "Boltzmann equation at a constant relaxation time, on r²SCAN's bands with spin–orbit coupling", "program": "The DFT code and BoltzTraP2 26.3.1", "known_error": "In our tests on 18 doped crystals with gaps under 1 eV in r²SCAN, it missed 76 measured coefficients by 24 μV/K in the median, and nine in ten by under 100. Our checks add no k-points between the lines that a note describes, so a value can occasionally be off by several times what they show, above all where many bands cross near an edge, as in a supercell."}, "notes": ["Each mass is that of one parabolic band with as many holes and the same conductivity or Seebeck coefficient. Those are of the holes alone, and count the undoped crystal's own among them.", "The values without an axis are for grains of all orientations side by side. In so low a symmetry the axes are the conductivity's principal ones, which are found anew at each doping and temperature.", "While one sign of carrier conducts, the coefficient depends on how the relaxation time changes with energy, and not on its length. The second set of values has scattering in proportion to the density of states, which in doped crystals missed measurements by more, nearly always falling short, and sometimes had the wrong sign.", "The highest power factor is sought among the dopings of 10¹⁷ to 10²¹ per cm³ that give the coefficient the carriers' own sign, and leave the Fermi level within 0.5 eV of the gap.", "Doping only moves the Fermi level in the static crystal's bands, which is crude at 10²¹ per cm³. Phonon drag and polarons are left out, and whether the crystal can be so doped or so heated isn't calculated."], "caution": "Some of these results are doubtful; see the notes after them.", "structure": {"cell": {"a": 13.935, "b": 6.967, "c": 9.969, "beta": 125.88}, "sites": [["Rh", "4c", 0.25, 0.25, 0], ["V", "4e", 0, 0.4777, 0.25], ["V", "8f", 0.1231, 0.101, 0.1824], ["O", "4a", 0, 0, 0], ["O", "8f", 0.075, 0.3292, 0.1974], ["O", "8f", 0.1002, 0.3889, 0.9119], ["O", "8f", 0.1611, 0.0361, 0.8431], ["O", "8f", 0.2353, 0.1239, 0.1666]], "relaxed_in": "r²SCAN", "starting_structure": "a calculated one from the Alexandria database"}, "values": {"net_doping_per_cm3": [1e+18, 1e+19, 1e+20, 1e+21], "seebeck_coefficient_microvolt_per_K": {"300 K": [707, 508, 311, 114], "600 K": [739, 550, 351, 147], "900 K": [-219, 456, 374, 174]}, "seebeck_coefficient_with_scattering_by_density_of_states_microvolt_per_K": {"300 K": [678, 480, 285, 107], "600 K": [689, 545, 347, 150], "900 K": [-470, 203, 368, 173]}, "seebeck_coefficient_by_axis_microvolt_per_K": {"best conducting": {"300 K": [713, 514, 316, 117], "600 K": [742, 547, 348, 141], "900 K": [-153, 516, 365, 160]}, "second": {"300 K": [678, 479, 281, 86], "600 K": [718, 536, 338, 141], "900 K": [-179, 369, 375, 182]}, "third": {"300 K": [721, 523, 326, 140], "600 K": [750, 589, 391, 195], "900 K": [-395, 292, 424, 231]}}, "conductivity_over_relaxation_time_1e18_per_ohm_m_s": {"300 K": [0.0076, 0.076, 0.75, 6.4], "600 K": [0.0053, 0.053, 0.52, 4.6], "900 K": [0.026, 0.044, 0.39, 3.5]}, "conductivity_over_relaxation_time_by_axis_1e18_per_ohm_m_s": {"best conducting": {"300 K": [0.016, 0.16, 1.6, 14], "600 K": [0.012, 0.12, 1.2, 10], "900 K": [0.036, 0.09, 0.83, 7.3]}, "second": {"300 K": [0.0043, 0.043, 0.42, 2.9], "600 K": [0.0026, 0.025, 0.25, 2.0], "900 K": [0.022, 0.022, 0.18, 1.6]}, "third": {"300 K": [0.002, 0.02, 0.2, 1.8], "600 K": [0.0018, 0.017, 0.17, 1.6], "900 K": [0.019, 0.021, 0.16, 1.5]}}, "undoped_seebeck_coefficient_microvolt_per_K": {"600 K": -471, "900 K": -362}, "undoped_seebeck_coefficient_with_scattering_by_density_of_states_microvolt_per_K": {"600 K": -762, "900 K": -504}, "undoped_seebeck_coefficient_by_axis_microvolt_per_K": {"best conducting": {"600 K": -523, "900 K": -408}, "second": {"600 K": -211, "900 K": -158}, "third": {"600 K": -654, "900 K": -489}}, "undoped_conductivity_over_relaxation_time_1e18_per_ohm_m_s": {"600 K": 0.00084, "900 K": 0.029}, "undoped_conductivity_over_relaxation_time_by_axis_1e18_per_ohm_m_s": {"best conducting": {"600 K": 0.0012, "900 K": 0.041}, "second": {"600 K": 0.0007, "900 K": 0.023}, "third": {"600 K": 0.00066, "900 K": 0.023}}, "undoped_carriers_of_each_sign_per_cm3": {"600 K": 3.8e+16, "900 K": 1.7e+18}, "fermi_level_below_the_valence_band_top_eV": {"300 K": [-0.16, -0.1, -0.04, 0.04], "600 K": [-0.36, -0.24, -0.12, 0.01], "900 K": [-0.52, -0.4, -0.23, -0.03]}, "conductivity_mass_in_electron_masses": {"300 K": [3.7, 3.7, 3.8, 4.4], "600 K": [5.3, 5.3, 5.4, 6.2], "900 K": [7.1, 7.1, 7.2, 8.1]}, "seebeck_mass_in_electron_masses": {"300 K": [5.2, 5.2, 5.1, 4.2], "600 K": [3.6, 3.6, 3.5, 3.0], "900 K": [2.9, 2.9, 2.9, 2.5]}, "highest_power_factor_over_relaxation_time_1e10_W_per_m_K2_s": {"300 K": 11, "600 K": 11, "900 K": 11}, "doping_at_that_power_factor_per_cm3": {"300 K": 4e+20, "600 K": 6e+20, "900 K": 8e+20}, "seebeck_coefficient_at_that_power_factor_microvolt_per_K": {"300 K": 183, "600 K": 196, "900 K": 198}, "gap_of_these_bands_eV": 0.96}, "ground_state": {"method": "r²SCAN", "program": "dft", "energy_above_hull_meV_per_atom": 5, "magnetic_order": "none"}, "notes_on_the_results": {"notes": ["The undoped crystal's own electrons and holes change the coefficient by 10 μV/K or more up to 10¹⁹ per cm³ at 900 K, and the second set's often at heavier doping and lower temperature too. Those values, of which some even have their sign reversed, hang on the gap, and on giving electrons and holes the same relaxation time. r²SCAN usually makes a gap too narrow. HSE06 gives these bands a gap of 2.19 eV.", "The bands have a gap of 0.96 eV, against a gap of 0.97 eV without spin–orbit coupling.", "Within 0.3 eV of their top, the valence bands have maxima at the zone-boundary point k = (0.5, 0.5, −0.5) (one valley), at Γ (one valley, 0.18 eV lower) and at a point near k = (0, 0.37, 0.5) (2 valleys, 0.20 eV lower). Here k is in the reciprocal axes of the conventional cell. Valleys with a barrier of under 15 meV between them count as one. Where two bands cross, the interpolation can make the crossing look like a valley.", "The sums count the calculated bands' states within 1.2 eV of the band edges, with BoltzTraP2's limit on the Fermi function's argument (fd._FD_XMAX) set to 60. For the second set, our script finds the mean squared velocity at each energy in bins of 0.005 meV, on up to eight randomly shifted k-meshes.", "BoltzTraP2 interpolated the bands from 467 k-points that symmetry leaves distinct, and misses further points near the edges by about 1 meV. The crystal's lattice planes lie up to 8.1 Å apart, so each k-point near a band edge was put on a line of 16 across the zone, at right angles to those planes. As a check, the sums were repeated with lines of half as many, and with a Fourier series that is smoother from one line to the next, each time with other random shifts. That changes the given tables of Seebeck coefficients and conductivities by 2% or less, with a coefficient's size taken as at least 86 μV/K and at most 500.", "The undoped values hang on the gap, and the coefficient above all on the assumption that electrons and holes have the same relaxation time. At 600 K they hold only for a perfect crystal, since a real one's defects can outnumber so few carriers. At 300 K so few carriers cross the gap that they aren't given.", "The remaining notes are on the crystal's structure and ground state.", "In our tests on compounds of Rh, Ir, Pd, Pt or Au with oxygen or a halogen, so narrow a gap in r²SCAN was typically 45 to 65% narrower than HSE06's, which may itself be too wide."]}, "run_times": {"this_property": ["r²SCAN+SOC single point with band energies, 3 runs (26 atoms, 60 k-points): from 56 s (bands at 35 k-points) to 2.1 min (bands at 94 k-points) on 16 vCPUs (Intel Xeon), summing to 4.7 min.", "r²SCAN+SOC single point with band energies, 2 runs (26 atoms, 60 k-points): 3.3 min (bands at 143 k-points) and 3.8 min (bands at 142 k-points) on 16 vCPUs (Intel Xeon).", "BoltzTraP2, band interpolation and Boltzmann transport, 3 runs (26 atoms, 14 bands): from 8 s (239 irreducible k-points) to 10 s (467 irreducible k-points) on 4 vCPUs (AMD EPYC), summing to 27 s.", "BoltzTraP2, band interpolation and search for valleys (26 atoms, 14 bands, 188 irreducible k-points): 1 s on 4 vCPUs (AMD EPYC).", "Together these used 3.2 vCPU-hours."]}}